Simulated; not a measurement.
{"formula": "RbKReBr6", "space_group": "P-31c", "property": "relaxed structure and formation energy", "method": {"name": "r²SCAN+rVV10", "program": "dft"}, "notes": ["The values with spin–orbit coupling rest on a further run, with no atom moved and the spins started along c. All the others leave it out.", "The hull is built from a list of measured and predicted phases of these elements, in the same method. Most of those were relaxed by a learned potential and then loosely by DFT, which in a few left the potential's cell as it was.", "In our tests the cohesive energies of 22 transition metals missed by 0.4 eV per atom on average, and a compound carries its elements' errors in proportion.", "The formation energy is relative to bcc Rb, bcc K, hcp Re and solid Br₂.", "Our list of phases has no other structure of this formula, so none was compared.", "Without a U, the gap in r²SCAN+rVV10 of a compound with moments on an open d shell can be several times too narrow.", "With spin–orbit coupling a gap in r²SCAN+rVV10 is usually too narrow, so it needn't be nearer the real one than the gap without.", "The magnetic orders were compared without spin–orbit coupling, which is strong on Re, and can change which is lowest.", "r²SCAN+rVV10 can choose the wrong magnetic order, or give one to a crystal that really has none."], "structure": {"cell": {"a": 8.005, "c": 11.42}, "sites": [["Rb", "2c", "1/3", "2/3", 0.25], ["K", "2b", 0, 0, 0], ["Re", "2d", "2/3", "1/3", 0.25], ["Br", "12i", 0.0812, 0.4065, 0.6217]], "relaxed_in": "r²SCAN+rVV10", "before_relaxation": {"source": "a calculated one from the Alexandria database", "space_group": "P-31c", "cell": {"a": 8.124, "c": 12.183}, "sites": [["Rb", "2c", "1/3", "2/3", 0.25], ["K", "2b", 0, 0, 0], ["Re", "2d", "2/3", "1/3", 0.25], ["Br", "12i", 0.0818, 0.4103, 0.6283]]}}, "values": {"formation_energy_eV_per_atom": -1.102, "energy_above_hull_meV_per_atom": 98, "cohesive_energy_eV_per_atom": 3.17, "band_gap_eV": 1.93, "gap_is_direct": false, "least_direct_gap_eV": 1.95, "density_g_per_cm3": 4.14, "volume_Å3_per_atom": 35.21, "magnetic_order": "antiferromagnetic", "kind_of_order_is_decided_in_this_method": true, "net_moment_μB_per_formula_unit": 0.0, "formation_energy_with_spin_orbit_eV_per_atom": -1.092, "band_gap_with_spin_orbit_eV": 1.66, "dimensions_of_bonding": 3, "is_polar": false, "nearest_neighbours_Å": {"Re–Br": 2.52, "K–Br": 3.29, "Rb–Br": 3.4}, "neighbours": {"Rb": "6 Br at 3.40 Å", "K": "6 Br at 3.29 Å", "Re": "6 Br at 2.52 Å [ReBr₆ octahedron]", "Br": "1 Re at 2.52 Å, 1 K at 3.29 Å and 1 Rb at 3.40 Å"}, "lowest_mixture_of_other_formulas": [{"formula": "Rb2ReBr6", "space_group": "Fm-3m", "share_of_atoms": 0.5, "formation_energy_eV_per_atom": -1.222, "structure_is_by_analogy": true}, {"formula": "K2ReBr6", "space_group": "C2/m", "share_of_atoms": 0.5, "formation_energy_eV_per_atom": -1.178, "structure_is_from": "OQMD"}], "energy_above_that_mixture_meV_per_atom": 98}, "notes_on_the_results": {"notes": ["DFT reaches this structure both by itself and after a learned potential has taken the relaxation's first steps. No distortion of lower symmetry was looked for, except any that an order of spins or orbitals brings, so the crystal may be unstable against one.", "The band gap is indirect, from a point near k = (0.25, 0.25, 0.2) to Γ. The least direct gap lies at M. Here k is in the reciprocal axes of the conventional cell."], "on_the_method": {"known_error": "On compounds with a large volume per atom in our tests, it missed measured formation enthalpies by 0.06 eV per atom and volumes by 1.7% on average. Its competing phases and elements may have used any of our builds. Put on one zero, their energies agreed within 0.13 meV per atom in nine of ten, but about one magnetic run in fifty ended in another state."}}, "run_times": {"relaxation_and_ground_state": ["The learned potential PET-MAD, first guess at the structure, which DFT may not use (18 atoms): 15 s on 4 vCPUs (AMD EPYC).", "r²SCAN+rVV10 single point, 5 runs (18 atoms): from 18 s (18 k-points, light settings) to 91 s (18 k-points, spin-polarised) on 4 vCPUs (Intel Xeon), summing to 4.1 min.", "r²SCAN+rVV10 single point, 4 runs (spin-polarised, light settings): from 11 s (18 atoms, 32 k-points) to 31 s (36 atoms, 16 k-points) on 16 vCPUs (Intel Xeon), summing to 89 s.", "r²SCAN+rVV10 relaxation, 5 runs (18 atoms, spin-polarised): from 16 s (18 k-points, 5 steps) to 34 s (12 k-points, 4 steps) on 16 vCPUs, summing to 2.0 min.", "r²SCAN+rVV10 single point with band energies, 3 runs (18 atoms, spin-polarised): from 10 s (12 k-points, bands at 6 k-points) to 39 s (81 k-points, bands at 33 k-points) on 16 vCPUs, summing to 75 s.", "r²SCAN+rVV10+SOC single point with band energies, 2 runs (18 atoms, 12 k-points): 29 s (bands at 6 k-points) and 52 s (with a search for the band edges over many further k-points) on 16 vCPUs (Intel Xeon).", "Together these used 1.9 vCPU-hours."]}}